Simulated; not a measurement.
{"formula": "CuSeO3·2H2O", "space_group": "P2_12_12_1", "property": "magnetic ordering temperature, exchange couplings and magnons", "method": {"name": "r²SCAN+U (U = 3 eV on Cu) fit to collinear orders' energies, with a classical Monte Carlo", "program": "The DFT code and UppASD 6.0.2", "known_error": "Our tests had too few crystals with such spins to give its error."}, "notes": ["The couplings are from the energies of collinear orders, with the relaxed crystal held. 15 runs were made, in cells of up to 88 atoms. The k-meshes have 12 to 24 points.", "The magnons are from linear spin-wave theory without anisotropy.", "Without a U, this fit gave KCuF₃ five times its measured temperature, so with spins on Cu its temperatures may be far too high.", "The Curie–Weiss temperature is much rougher than an ordering temperature, and can have the wrong sign where couplings compete.", "A coupling's neighbours are the number of such pairs that an atom of its first site has, on average.", "With the same couplings, quantum spins S would have mean-field and Curie–Weiss temperatures (S + 1)/S times as large as these classical ones.", "With a U the couplings and magnons may still be too strong. Classical spins order too low, which can hide that in the temperature.", "The remaining notes are on the crystal's structure and ground state.", "In our tests on ten oxides and oxychlorides of divalent Cu, the gap in r²SCAN with a U missed measured ones by 0.4 eV on average, and was from 1.0 too narrow to 0.4 too wide.", "r²SCAN+U can choose the wrong magnetic order, or give one to a crystal that really has none."], "values": {"neel_temperature_K": 20, "mean_field_temperature_K": 32, "curie_weiss_temperature_K": -41, "model_keeps_the_order": true, "magnon_bandwidth_meV": 19, "fastest_magnon_speed_km_per_s": 9.0, "slowest_magnon_speed_km_per_s": 4.6, "mean_spins_with_what_they_induce_μB": {"Cu": 1.0}, "chief_couplings": [{"pair": "Cu–Cu", "distance_Å": 4.61, "neighbours": 2, "spins": "parallel", "J_meV": -0.58}, {"pair": "Cu–Cu", "distance_Å": 4.9, "neighbours": 2, "spins": "opposed", "J_meV": -0.47}, {"pair": "Cu–Cu", "distance_Å": 5.48, "neighbours": 2, "spins": "opposed", "J_meV": 0.02}, {"pair": "Cu–Cu", "distance_Å": 5.68, "neighbours": 2, "spins": "opposed", "J_meV": -2.08}, {"pair": "Cu–Cu", "distance_Å": 5.87, "neighbours": 2, "spins": "opposed", "J_meV": -2.18}]}, "structure": {"cell": {"a": 6.616, "b": 7.382, "c": 9.129}, "sites": [["Cu", "4a", 0.2244, 0.0379, 0.4008], ["H", "4a", -0.0097, 0.9484, 0.1565], ["H", "4a", 0.0673, 0.6469, 0.3203], ["H", "4a", 0.119, 0.3159, 0.5554], ["H", "4a", 0.1926, 0.6243, 0.9582], ["Se", "4a", 0.0191, 0.7917, 0.64], ["O", "4a", -0.002, 0.9792, 0.5305], ["O", "4a", 0.0191, 0.8923, 0.8098], ["O", "4a", 0.0481, 0.0632, 0.1877], ["O", "4a", 0.186, 0.2957, 0.4589], ["O", "4a", 0.2256, 0.2187, 0.8603]], "relaxed_in": "r²SCAN+U (U = 3 eV on Cu)", "starting_structure": "a measured one from the Crystallography Open Database"}, "ground_state": {"method": "r²SCAN+U", "program": "dft", "energy_above_hull_meV_per_atom": 0, "magnetic_order": "antiferromagnetic"}, "notes_on_the_results": {"notes": ["They are fitted to E = −Σ J e·e over pairs of unit vectors, so a positive J favours parallel spins. There are 7 couplings, out to 7.4 Å, which take in those of longer bonds. Of the couplings, 2 are too small to tell from none, and taken as none. The fit misses the energies by 0.01 meV per spin, where those energies span 9.4 meV per spin.", "All of one atom's couplings add up to: Cu +8.27 meV. In such a sum each counts as positive where it favours this order. In the model, parallel spins lie 9.4 meV per spin above this order, with the structure held.", "In the model this order is stable against every small turn, so no spiral, canting or other order lies lower."]}, "run_times": {"this_property": ["r²SCAN+U single point, 15 runs (spin-polarised): from 17 s (44 atoms, 24 k-points) to 54 s (88 atoms, 16 k-points) on 16 vCPUs (AMD EPYC), summing to 7.5 min.", "UppASD, classical Heisenberg Monte Carlo temperature scan with the model's ground state and spin waves (4 spins and 20 couplings per cell, supercells of some thousands of spins): 17 s on 16 vCPUs (Intel Xeon).", "Together these used 2.1 vCPU-hours."]}}